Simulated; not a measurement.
{"formula": "CsTl5Bi2", "space_group": "Immm", "property": "plasma frequency and Fermi velocity", "method": {"name": "r²SCAN+rVV10", "program": "The DFT code and BoltzTraP2 26.3.1", "known_error": "In our tests on 28 metals, its plasma frequencies missed the measured ones by 13% in the median and were mostly too high, most of all in the magnets Fe and FeSn, at 1.7 and 2.6 times the measured."}, "notes": ["BoltzTraP2 interpolated the bands from 356 irreducible k-points. The sums over the Fermi surface are at 300 K, without spin–orbit coupling. The plasma frequency is Drude's, unscreened. All electrons are taken to have one mean free path λ, which isn't calculated. Correlations that make electrons heavier are left out."], "values": {"plasma_frequency_eV": 2.94, "rms_fermi_velocity_1e5_m_per_s": 5.5, "resistivity_times_mean_free_path_1e-16_ohm_m2": 33.1, "lowest_plasma_frequency_eV": 2.86, "highest_plasma_frequency_eV": 3.02, "resistivity_times_mean_free_path_along_best_axis_1e-16_ohm_m2": 31.3, "resistivity_times_mean_free_path_along_worst_axis_1e-16_ohm_m2": 34.2}, "structure": {"cell": {"a": 4.491, "b": 9.235, "c": 13.772}, "sites": [["Cs", "2a", 0, 0, 0], ["Tl", "2d", 0.5, 0, 0.5], ["Tl", "8l", 0, 0.1922, 0.3606], ["Bi", "4j", 0.5, 0, 0.2479]], "relaxed_in": "r²SCAN+rVV10", "starting_structure": "a calculated one from the Alexandria database"}, "ground_state": {"method": "r²SCAN+rVV10", "program": "dft", "energy_above_hull_meV_per_atom": 51, "magnetic_order": "none"}, "notes_on_the_results": {"notes": ["The plasma frequency is 3.02 eV along b, 2.95 along c and 2.86 along a, with a root mean square of 2.94. On their own k-mesh, these sums have 0.39 states per eV and atom at the Fermi level.", "The resistivity times λ is 31.3 × 10⁻¹⁶ Ω m² along b, 33.9 along a and 34.2 along c, with a harmonic mean of 33.1."]}, "run_times": {"this_property": ["r²SCAN+rVV10 single point with band energies, 5 runs (8 atoms, 144 k-points): from 9 s (bands at 54 k-points) to 23 s (bands at 356 k-points) on 16 vCPUs (Intel Xeon), summing to 72 s.", "BoltzTraP2, band interpolation and Boltzmann transport, 3 runs (8 atoms, 5 bands): from 3 s (54 irreducible k-points) to 4 s (356 irreducible k-points) on 4 vCPUs (Intel Xeon), summing to 10 s.", "Together these used 20 vCPU-minutes."]}}